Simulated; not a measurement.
{"material": "amorphous Si₆₂P₂₀Zn₁₈ oxide", "nominal_atomic_percent": {"O": 65.75, "P": 6.85, "Si": 21.23, "Zn": 6.16}, "how_its_cells_were_made": "The learned potential PET-MAD-S 1.6 cooled 6 melts of about 99 atoms (starting temperature 3900 to 4400 K) at 87 to 96 K/ps, with its pressure corrected to DFT's, to 45% of their starting temperature, and then to 300 K in a few ps. VASP, in r²SCAN+rVV10 without spin, then relaxed each glass's atoms and volume at 0 K. Springs kept the hot anions from pairing. So fast a quench leaves more disorder than a real glass has, and the composition may really crystallise or unmix.", "cell": "Number 3 of 6. One cell's values scatter about the glass's.", "atoms_in_the_cell": {"O": 63, "P": 6, "Si": 21, "Zn": 6}, "structure": {"method": "A learned potential's quench, last relaxed in r²SCAN+rVV10 by our DFT code.", "cubic_cell_side_angstrom": 11.083, "positions_angstrom": {"O": [[2.41, 4.12, 4.92], [2.55, 9.55, 8.93], [4.9, 7.62, 8.03], [9.18, 10.52, 10.51], [7.04, 11.02, 0.68], [0.78, 2.55, 9.63], [3.7, 0.47, 2.19], [8.81, 5.78, 7.79], [9.26, 4.73, 2.55], [9.7, 7.71, 10.99], [10.99, 0.6, 5.67], [4.95, 1.38, 0.02], [5.63, 4.02, 10.74], [9.54, 1.83, 9.97], [10.76, 3.01, 0.91], [4.76, 9.88, 0.4], [10.08, 4.42, 9.73], [2.61, 3.15, 7.88], [2.69, 6.86, 7.18], [9.04, 1.19, 1.77], [7.7, 3.8, 9.14], [1.75, 4.97, 9.57], [4.15, 2.63, 3.66], [10.96, 4.15, 4.53], [2.32, 0.9, 4.42], [7.13, 8.51, 0.12], [6.12, 10.14, 9.29], [6.76, 5.28, 3.03], [5.98, 9.22, 5.38], [4.94, 0.23, 4.48], [9.17, 0.21, 7.98], [8.29, 7.1, 2.03], [5.05, 2.62, 8.67], [9.03, 9.56, 1.7], [8.18, 4.65, 4.96], [4.53, 3.13, 6.16], [6.67, 0.36, 6.34], [4.34, 10.51, 6.78], [4.28, 5.13, 8.09], [7.73, 5.16, 0.42], [0.26, 0.38, 1.07], [6.68, 6.11, 9.18], [9.63, 3.32, 7.29], [11.04, 7.88, 8.72], [3.19, 3.04, 10.46], [8.49, 9.19, 5.23], [0.4, 0.01, 9.2], [3.01, 5.46, 0.74], [3.28, 6.82, 9.69], [0.26, 7.9, 2.8], [0.33, 8.14, 5.43], [1.05, 6.76, 10.97], [6.48, 5.53, 6.47], [2.57, 0.17, 10.9], [5.01, 5.07, 4.58], [7.03, 7.17, 4.66], [0.75, 5.26, 6.56], [0.79, 9.22, 10.93], [1.33, 6.18, 4.25], [9.94, 6.5, 4.38], [0.32, 10.34, 3.68], [0.11, 1.87, 3.28], [7.41, 7.89, 7.07]], "P": [[7.3, 8.35, 5.58], [3.78, 6.63, 8.17], [5.46, 10.69, 5.82], [1.11, 4.9, 5.17], [0.18, 7.29, 4.15], [2.32, 5.96, 10.65]], "Si": [[6.28, 9.86, 10.9], [10.65, 1.62, 1.76], [0.06, 7.88, 10.28], [4.18, 3.53, 7.66], [3.75, 1.06, 3.68], [2.08, 3.39, 9.37], [4.07, 3.81, 4.76], [7.26, 6.3, 7.65], [9.1, 4.29, 8.41], [1.63, 10.3, 9.96], [9.52, 4.91, 4.13], [3.96, 0.22, 0.61], [10.53, 3.03, 10.4], [8.63, 10.96, 0.92], [6.92, 4.8, 10.15], [9.93, 0.35, 9.42], [0.71, 0.71, 4.24], [8.53, 8.19, 0.9], [7.93, 5.52, 1.98], [6.67, 5.47, 4.74], [4.76, 2.75, 10.29]], "Zn": [[0.22, 9.69, 1.85], [4.34, 9.48, 8.44], [7.31, 10.94, 8.08], [10.3, 9.81, 5.24], [9.99, 1.64, 6.82], [0.8, 7.14, 7.27]]}}, "density": {"method": "The volume that VASP's r²SCAN+rVV10 gave after the learned potential's quench.", "known_error": "It was 4% from the measured density (root mean square) in 45 oxide glasses and dense films.", "g_per_cm3": 2.65}, "thermal_conductivity": {"method": "Calculated by the harmonic theory of Allen and Feldman, in r²SCAN+rVV10 without spin, by our plane-wave PAW DFT code. That relaxed the cell's atoms again at its volume, to 0.003 eV/Å, and found its force constants by perturbation theory, at 500 eV and Γ. They were interpolated to 4×4×4 wavevectors, with the long-ranged forces of the Born charges. A mode's diffusivity sums its couplings to the others by the heat flux, and we gave that sum's delta function a Gaussian's standard deviation of 1.6 meV, which is four spacings of the lower half of the modes. The modes have Bose–Einstein statistics, and the structure is frozen at every temperature. Anharmonicity, the long free paths of sound waves, any electrons' heat and a film's interfaces are left out.", "known_error": "It usually reads low, and it failed its check on films. For about 55 bulk oxide glasses at room temperature, it gave a median 0.8 of the measured value, and 0.65 to 1.1 for eight in ten. About a quarter of those were measured as diffusivities, which we multiplied by our own heat capacities. For 19 oxide and nitride films the median was 0.8 too, but that range was 0.5 to 1.6, and it predicted the changes between one laboratory's films no better than assuming none. In–Zn and In–Ga–Zn oxides read 0.45 to 0.75, and no oxide of Hf or Zr could be checked. Other temperatures are nearly unchecked, and the cold values can be much lower still, as Si₃N₄'s was at 100 K.", "at_300_k_w_per_m_k": 0.674, "along_x_y_and_z_at_300_k_w_per_m_k": [0.778, 0.613, 0.63], "by_temperature_w_per_m_k": {"100 K": 0.349, "150 K": 0.472, "200 K": 0.559, "250 K": 0.624, "300 K": 0.674, "400 K": 0.744, "500 K": 0.79, "600 K": 0.82}}, "dielectric_response": {"method": "Perturbation theory in r²SCAN+rVV10 by our DFT code, on a shifted 2×2×2 mesh, with the ions' part from the harmonic modes at Γ. One soft mode can dominate that part in a cell.", "known_error": "These weren't themselves checked against measurements. In 356 oxide cells both constants were a median 2% above those of a method in VASP, whose static constant erred by about 25% against measured oxides. That one was 1.6 to 1.8 times too high for five of nine films with much La or Zr, and only 0.4 to 0.6 of the four highest measured constants, those of Nb₂O₅, SrTa₂O₆, LaLuO₃ and a bismuth borate.", "electronic_dielectric_constant": 2.32, "static_dielectric_constant": 4.65, "mean_born_charges_e": {"O": -1.59, "P": 3.43, "Si": 3.2, "Zn": 2.01}}, "run_times": ["r²SCAN+rVV10 relaxation, perturbation theory with a field and Allen–Feldman sums in our DFT code (96 atoms): 536 s on 16 vCPUs (AMD EPYC)."]}